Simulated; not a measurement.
{"property": "hyperfine couplings of a paramagnetic defect, as ESR and ENDOR would see them", "host": "wurtzite GaN", "formula": "GaN", "defect": "Cd on a site of Ga next to In on a site of Ga", "symbol": "Cd_Ga–In_Ga", "charge": 1, "spin_S": "1", "method": "Every coupling is calculated by DFT, and not measured, in the plane-wave PAW program VASP 6.6.1 (a patched build), with the tensors as in Szász, Hornos, Marsman and Gali (Phys. Rev. B 88, 075202). Each is under its method's name: the screened hybrid HSE06; DD-PBE0, an unscreened hybrid with a share of 1/ε∞ = 0.184 of exact exchange (with ε∞ from r²SCAN in our DFT code); the meta-GGA r²SCAN; or the GGA PBEsol. With less exact exchange a trapped carrier tends to spread further. The cell has 156 sites, on r²SCAN's lattice from our DFT code, with the Γ point alone, a cutoff of 405 eV and the PAW files Cd_GW, Ga_d_GW, In_d and N. The starting structure and the spin came from an earlier search over sites, shapes and spins, in r²SCAN and HSE06 in our DFT code. HSE06 relaxed it at that spin, aiming at forces under 0.05 eV/Å. Each method was then made self-consistent at that one structure and spin, from HSE06's orbitals. To show the one k-point's error, which is probably smaller in the hybrids, PBEsol was also run on a 2×2×2 Monkhorst–Pack mesh. The contact term includes VASP's perturbative term for the core's polarisation at N, which VASP finds with a GGA's potential in every method. It leaves out the frozen core's polarisation at Cd, Ga and In. No zero-field splitting is given, since this method can't give one for spins on heavier atoms or on separate anions. The calculation is scalar-relativistic, with no spin–orbit coupling, and so has no g shift and no orbital term. It has no vibrations either. Nuclear spins, moments and abundances are from EasySpin's table, after Stone (IAEA INDC(NDS)-0658 and 0650).", "lab_check": "For nuclei other than transition-metal guests' own, the method passed its check against 73 measured couplings of 45 centres: HSE06's median error in a coupling's size was 7%, with 65 within 30%. DD-PBE0's was 7%, r²SCAN's 10% and PBEsol's 19%. HSE06's median error in 16 measured quadrupole couplings' sizes was 8%, and 58 of 71 centres had the point group of their source's model. Signs weren't checked, and many of the measured values were read from abstracts or from others' tables. Another 8 measured centres have no finished calculation.", "known_error": "In tests in HSE06 on a few centres, the largest coupling of the atom with the most spin changed by up to 7% in a cell twice as large (5 centres, in SiC, AlN, Si₃N₄ and HfO₂), by up to 3% with a higher cutoff and finer grids (9 centres), and by under 1% when relaxed further (10). In the first two of those tests, weaker couplings changed by up to 11% and 6%. All of those were at the Γ point. For five more centres in smaller cells of InGaZnO₄, In₂O₃ and ZnO, three of them at a mean-value point, the higher cutoff and finer grids changed none by over 4%. In narrower gaps the spin reaches further, and the errors are larger: for Se⁺ in Si, in PBEsol, 512 sites on a mesh changed the nearest Si's coupling by about 20%, and a weaker one by over a factor of two. Each PAW file was tested on a few small radicals or free ions, against all-electron X2C in PySCF in the same functional, with the coupling's operator by our own code. Each isotope below has VASP's error in a for the worst test with s-like spin, and for the worst with pure p or d spin, whose a comes from polarisation alone, where there was such a test. Those errors are percentages of the all-electron HSE06 value, and a positive one lies on the side away from zero. With p or d spin, much of r²SCAN's and PBEsol's difference from HSE06 in a is this error in the core's treatment, so b and the atoms' spins compare the functionals more fairly. The field gradients weren't tested in that way. Quadrupole couplings of B, Zn, Ga, Ge and In may be somewhat off. Searching 61 defects again, with three times the random moves, found a lower state at 7 of their 183 stable charges (4%).", "definitions": "Couplings are for H = S·A·I, with the state's whole spin S, and include the sign of the isotope's magnetic moment. The isotropic part a is the contact term. The axial part b is half of the dipolar principal value of largest size, so an axial tensor has a + 2b along its axis and a − b across it. At g = 2, 28.0 MHz splits a line by 1 mT. Vzz is the electric field gradient's principal value of largest size, and η is |Vxx − Vyy|/|Vzz|. In the methods other than HSE06, b and Vzz are from the principal values whose axes lie nearest to HSE06's. An atom's spin is the net spin, in electrons, of all the space that is nearer to it than to any other atom, so a vacancy's is shared among its neighbours. The parts by angular momentum are those within its PAW sphere, which misses much of a diffuse orbital and can take in some of a neighbour's. Places are in Å from the defect's middle. They and the axes are in the Cartesian frame of the primitive cell below. A small v is a vacancy.", "structure_in_HSE06": {"in_words": "One Cd lies on a 4-fold site of Ga, with 4 N at 2.11 to 2.20 Å. One In lies on a 4-fold site of Ga, with 4 N at 2.10 to 2.12 Å. Those two atoms are 3.24 Å apart.", "atoms_as_element_x_y_z_spin": ["Cd -0.81 0.50 1.31 0.07", "In 0.81 -0.50 -1.31 0.00", "N 2.53 0.50 -1.96 0.03", "N 0.80 -2.49 -1.96 0.02", "N -0.93 0.51 -1.94 0.03", "N -0.80 2.48 0.60 0.05", "N 0.96 -0.61 0.80 0.35", "N -0.79 0.40 3.50 0.44", "N -2.57 -0.61 0.61 0.42"]}, "spin_on_all_atoms_by_element": {"HSE06": {"Cd": 0.07, "Ga": -0.07, "In": 0.0, "N": 2.0}, "DD-PBE0": {"Cd": 0.07, "Ga": -0.06, "In": 0.0, "N": 1.99}, "r²SCAN": {"Cd": 0.06, "Ga": -0.07, "In": 0.0, "N": 2.0}, "PBEsol": {"Cd": 0.06, "Ga": 0.01, "In": 0.0, "N": 1.92}, "PBEsol on the mesh": {"Cd": 0.07, "Ga": 0.02, "In": 0.0, "N": 1.9}}, "isotopes": {"¹¹¹Cd": {"I": "1/2", "γ/2π_MHz/T": -9.069, "natural_abundance_percent": 12.8, "tests_on_radicals": {"with s-like spin": {"all_electron_a_in_HSE06_MHz": -3658, "VASP's_error_percent": {"HSE06": -2, "r²SCAN": -4, "PBEsol": 2}}, "VASP's_error_in_b_in_HSE06_percent": 3}}, "¹¹⁵In": {"I": "9/2", "γ/2π_MHz/T": 9.386, "Q_barn": 0.77, "natural_abundance_percent": 95.71, "tests_on_radicals": {"with s-like spin": {"all_electron_a_in_HSE06_MHz": 3007, "VASP's_error_percent": {"HSE06": -3, "r²SCAN": 0, "PBEsol": 1}}, "with pure p spin": {"all_electron_a_in_HSE06_MHz": -489, "VASP's_error_percent": {"HSE06": -3, "r²SCAN": 2, "PBEsol": -2}}, "VASP's_error_in_b_in_HSE06_percent": 0}}, "⁶⁹Ga": {"I": "3/2", "γ/2π_MHz/T": 10.248, "Q_barn": 0.171, "natural_abundance_percent": 60.108, "tests_on_radicals": {"with s-like spin": {"all_electron_a_in_HSE06_MHz": 1783, "VASP's_error_percent": {"HSE06": -1, "r²SCAN": -3, "PBEsol": 0}}, "with pure p spin": {"all_electron_a_in_HSE06_MHz": -310, "VASP's_error_percent": {"HSE06": 22, "r²SCAN": 31, "PBEsol": 5}}, "VASP's_error_in_b_in_HSE06_percent": -2}}, "¹⁴N": {"I": "1", "γ/2π_MHz/T": 3.078, "Q_barn": 0.02044, "natural_abundance_percent": 99.632, "tests_on_radicals": {"with s-like spin": {"all_electron_a_in_HSE06_MHz": 127, "VASP's_error_percent": {"HSE06": 2, "r²SCAN": 13, "PBEsol": 5}}, "with pure p spin": {"all_electron_a_in_HSE06_MHz": 26.2, "VASP's_error_percent": {"HSE06": 6, "r²SCAN": 67, "PBEsol": 22}}, "VASP's_error_in_b_in_HSE06_percent": 3}}}, "about_the_shells": "No symmetry was imposed on the runs. The approximate point group has those of the crystal's operations that keep the nearby atoms within 0.07 Å (0.2 Å in a flexible network, if its bonds match), and the main spins and their couplings within 15%, in HSE06 or on a mesh if one was run. Spins and tensors are averaged over it, since the supercell and its k-point often have less symmetry than the defect. Where they split like nuclei by more than that, the group found is too low. A shell is the nuclei of one element that lie about as far from the defect's middle and whose principal values match within about 5% of the largest, by symmetry or by chance. Its values are their mean, and its place, neighbours and axis are those of one of them. Only the defect's own atoms, those with the most spin and the most strongly coupled are given, and none that lies nearly as close to the defect's image in the next cell. The values are for one frozen structure, whose spin can be gathered on fewer atoms than ESR finds. A real centre that hops or tunnels between like distortions shows their average, and one on another of the host's sites may differ.", "approximate_point_group": "C1", "shells": [{"nucleus": "¹¹¹Cd", "count": 1, "role": "the defect's own", "place_Å": "-0.81 0.50 1.31", "from_the_nearest_atom_with_the_most_spin_Å": 2.19, "neighbours": "4 N at 2.11 to 2.20 Å", "spin_on_each_atom": {"HSE06": 0.073, "DD-PBE0": 0.071, "r²SCAN": 0.063, "PBEsol": 0.065, "PBEsol on the mesh": 0.074}, "spin_in_its_sphere_in_HSE06": {"s": -0.034, "p": 0.047, "d": 0.078, "f": 0.006}, "isotropic_a_MHz": {"HSE06": 458, "DD-PBE0": 356, "r²SCAN": 227, "PBEsol": 120, "PBEsol on the mesh": 137}, "axial_b_MHz": {"HSE06": 21.2, "DD-PBE0": 18.0, "r²SCAN": 12.2, "PBEsol": 9.54, "PBEsol on the mesh": 7.94}, "principal_values_in_HSE06_MHz": [500, 441, 433], "axis_of_b_in_HSE06": "-0.08 0.94 -0.34"}, {"nucleus": "¹¹⁵In", "count": 1, "role": "the defect's own", "place_Å": "0.81 -0.50 -1.31", "from_the_nearest_atom_with_the_most_spin_Å": 5.15, "neighbours": "4 N at 2.10 to 2.12 Å", "spin_on_each_atom": {"HSE06": -0.002, "DD-PBE0": -0.001, "r²SCAN": 0.0, "PBEsol": 0.003, "PBEsol on the mesh": 0.003}, "spin_in_its_sphere_in_HSE06": {"s": -0.006, "p": -0.002, "d": 0.008}, "isotropic_a_MHz": {"HSE06": -80.9, "DD-PBE0": -75.8, "r²SCAN": -69.9, "PBEsol": -44.8, "PBEsol on the mesh": -45.6}, "axial_b_MHz": {"HSE06": 2.44, "DD-PBE0": 2.51, "r²SCAN": 1.87, "PBEsol": 1.69, "PBEsol on the mesh": 1.97}, "principal_values_in_HSE06_MHz": [-83.8, -82.9, -76.0], "axis_of_b_in_HSE06": "0.09 -0.06 0.99", "quadrupole_coupling_eQVzz/h_MHz": {"HSE06": 100, "DD-PBE0": 91.8, "r²SCAN": 74.6, "PBEsol": 65.3, "PBEsol on the mesh": 70.7}, "η_in_HSE06": 0.07}, {"nucleus": "⁶⁹Ga", "count": 1, "place_Å": "-4.03 0.45 1.33", "from_the_nearest_atom_with_the_most_spin_Å": 3.9, "neighbours": "4 N at 1.94 Å", "spin_on_each_atom": {"HSE06": -0.005, "DD-PBE0": -0.003, "r²SCAN": -0.003, "PBEsol": 0.001, "PBEsol on the mesh": 0.002}, "spin_in_its_sphere_in_HSE06": {"s": -0.005, "p": -0.006, "d": 0.009}, "isotropic_a_MHz": {"HSE06": -47.4, "DD-PBE0": -40.7, "r²SCAN": -34.6, "PBEsol": -21.4, "PBEsol on the mesh": -22.0}, "axial_b_MHz": {"HSE06": 1.24, "DD-PBE0": 1.16, "r²SCAN": 0.87, "PBEsol": 0.89, "PBEsol on the mesh": 0.93}, "principal_values_in_HSE06_MHz": [-49.0, -48.3, -44.9], "axis_of_b_in_HSE06": "0.99 -0.09 -0.05", "quadrupole_coupling_eQVzz/h_MHz": {"HSE06": 9.76, "DD-PBE0": 8.35, "r²SCAN": 6.37, "PBEsol": 5.74, "PBEsol on the mesh": 5.94}, "η_in_HSE06": 0.51}, {"nucleus": "⁶⁹Ga", "count": 1, "place_Å": "-0.79 2.31 3.93", "from_the_nearest_atom_with_the_most_spin_Å": 1.96, "neighbours": "4 N at 1.93 to 1.96 Å", "spin_on_each_atom": {"HSE06": -0.003, "DD-PBE0": -0.002, "r²SCAN": -0.002, "PBEsol": 0.002, "PBEsol on the mesh": 0.002}, "spin_in_its_sphere_in_HSE06": {"s": -0.005, "p": -0.004, "d": 0.008}, "isotropic_a_MHz": {"HSE06": -45.8, "DD-PBE0": -41.7, "r²SCAN": -38.5, "PBEsol": -23.3, "PBEsol on the mesh": -23.7}, "axial_b_MHz": {"HSE06": 1.33, "DD-PBE0": 1.24, "r²SCAN": 0.87, "PBEsol": 0.97, "PBEsol on the mesh": 1.01}, "principal_values_in_HSE06_MHz": [-47.4, -46.8, -43.1], "axis_of_b_in_HSE06": "0.04 0.84 0.54", "quadrupole_coupling_eQVzz/h_MHz": {"HSE06": 14.2, "DD-PBE0": 12.9, "r²SCAN": 10.6, "PBEsol": 9.35, "PBEsol on the mesh": 9.91}, "η_in_HSE06": 0.02}, {"nucleus": "⁶⁹Ga", "count": 1, "place_Å": "-2.45 -0.50 -1.34", "from_the_nearest_atom_with_the_most_spin_Å": 5.19, "neighbours": "4 N at 1.93 to 1.95 Å", "spin_on_each_atom": {"HSE06": -0.003, "DD-PBE0": -0.002, "r²SCAN": -0.002, "PBEsol": 0.002, "PBEsol on the mesh": 0.002}, "spin_in_its_sphere_in_HSE06": {"s": -0.005, "p": -0.006, "d": 0.009}, "isotropic_a_MHz": {"HSE06": -44.6, "DD-PBE0": -39.7, "r²SCAN": -35.5, "PBEsol": -22.0, "PBEsol on the mesh": -22.7}, "axial_b_MHz": {"HSE06": 0.95, "DD-PBE0": 0.94, "r²SCAN": 0.8, "PBEsol": 0.84, "PBEsol on the mesh": 0.78}, "principal_values_in_HSE06_MHz": [-45.9, -45.2, -42.7], "axis_of_b_in_HSE06": "-0.39 -0.36 0.85", "quadrupole_coupling_eQVzz/h_MHz": {"HSE06": 12.7, "DD-PBE0": 11.3, "r²SCAN": 9.5, "PBEsol": 8.81, "PBEsol on the mesh": 9.11}, "η_in_HSE06": 0.41}, {"nucleus": "⁶⁹Ga", "count": 1, "place_Å": "-2.40 -2.39 1.33", "from_the_nearest_atom_with_the_most_spin_Å": 3.89, "neighbours": "4 N at 1.93 to 1.94 Å", "spin_on_each_atom": {"HSE06": -0.007, "DD-PBE0": -0.005, "r²SCAN": -0.003, "PBEsol": 0.0, "PBEsol on the mesh": 0.001}, "spin_in_its_sphere_in_HSE06": {"s": -0.005, "p": -0.008, "d": 0.008}, "isotropic_a_MHz": {"HSE06": -43.5, "DD-PBE0": -38.2, "r²SCAN": -35.5, "PBEsol": -23.0, "PBEsol on the mesh": -23.1}, "axial_b_MHz": {"HSE06": 0.82, "DD-PBE0": 0.85, "r²SCAN": 0.78, "PBEsol": 0.7, "PBEsol on the mesh": 0.69}, "principal_values_in_HSE06_MHz": [-44.6, -44.0, -41.8], "axis_of_b_in_HSE06": "0.66 0.74 0.16", "quadrupole_coupling_eQVzz/h_MHz": {"HSE06": 7.3, "DD-PBE0": 6.3, "r²SCAN": 5.17, "PBEsol": 4.8, "PBEsol on the mesh": 4.74}, "η_in_HSE06": 0.92}, {"nucleus": "¹⁴N", "count": 1, "role": "the one with the most spin in HSE06", "place_Å": "-0.79 0.40 3.50", "neighbours": "3 Ga at 1.94 to 1.96 Å and 1 Cd at 2.19 Å", "spin_on_each_atom": {"HSE06": 0.44, "DD-PBE0": 0.39, "r²SCAN": 0.297, "PBEsol": 0.227, "PBEsol on the mesh": 0.251}, "spin_in_its_sphere_in_HSE06": {"s": 0.012, "p": 0.307}, "isotropic_a_MHz": {"HSE06": 7.87, "DD-PBE0": 6.47, "r²SCAN": 9.57, "PBEsol": 3.34, "PBEsol on the mesh": 3.62}, "core's_part_of_a_in_HSE06_MHz": -11.4, "axial_b_MHz": {"HSE06": 10.1, "DD-PBE0": 8.82, "r²SCAN": 6.37, "PBEsol": 4.36, "PBEsol on the mesh": 4.82}, "principal_values_in_HSE06_MHz": [28.1, -3.22, -1.29], "axis_of_b_in_HSE06": "-0.04 0.15 0.99", "quadrupole_coupling_eQVzz/h_MHz": {"HSE06": 2.7, "DD-PBE0": 2.17, "r²SCAN": 1.16, "PBEsol": 0.63, "PBEsol on the mesh": 0.72}, "η_in_HSE06": 0.14}, {"nucleus": "¹⁴N", "count": 1, "place_Å": "-2.57 -0.61 0.61", "from_the_nearest_atom_with_the_most_spin_Å": 3.54, "neighbours": "3 Ga at 1.93 to 1.95 Å and 1 Cd at 2.20 Å", "spin_on_each_atom": {"HSE06": 0.417, "DD-PBE0": 0.345, "r²SCAN": 0.256, "PBEsol": 0.202, "PBEsol on the mesh": 0.214}, "spin_in_its_sphere_in_HSE06": {"s": 0.011, "p": 0.288}, "isotropic_a_MHz": {"HSE06": 7.16, "DD-PBE0": 5.4, "r²SCAN": 7.8, "PBEsol": 2.71, "PBEsol on the mesh": 2.79}, "core's_part_of_a_in_HSE06_MHz": -10.7, "axial_b_MHz": {"HSE06": 9.8, "DD-PBE0": 7.94, "r²SCAN": 5.49, "PBEsol": 3.89, "PBEsol on the mesh": 3.93}, "principal_values_in_HSE06_MHz": [26.8, -3.27, -2.01], "axis_of_b_in_HSE06": "0.85 0.42 0.32", "quadrupole_coupling_eQVzz/h_MHz": {"HSE06": 2.7, "DD-PBE0": 1.99, "r²SCAN": 0.96, "PBEsol": 0.53, "PBEsol on the mesh": 0.54}, "η_in_HSE06": 0.11}], "agreement_between_methods": {"about": "Each is against HSE06. The overlap is 1 − Σ|s − s′|/Σ(|s| + |s′|) over all atoms, and is 1 where their spins are the same. The counts and the mean are over the shells above that have a principal value of 5 MHz or more in HSE06, and the mean is of the changes' sizes, in the principal value whose axis lies nearest to that of HSE06's largest.", "DD-PBE0": {"overlap_of_the_atoms'_spins": 0.92, "shells_with_the_same_sign_of_a": "8 of 8", "same_strongest_shell": true, "mean_change_in_the_largest_principal_value_percent": 13}, "r²SCAN": {"overlap_of_the_atoms'_spins": 0.79, "shells_with_the_same_sign_of_a": "8 of 8", "same_strongest_shell": true, "mean_change_in_the_largest_principal_value_percent": 24}, "PBEsol": {"overlap_of_the_atoms'_spins": 0.7, "shells_with_the_same_sign_of_a": "8 of 8", "same_strongest_shell": true, "mean_change_in_the_largest_principal_value_percent": 54}}, "host_crystal": {"space_group": "P6_3mc", "primitive_cell_Å": ["3.1839 0.0000 0.0000", "-1.5920 2.7574 0.0000", "0.0000 0.0000 5.1846"], "supercell_matrix": [[3, -1, 1], [-2, -3, 2], [1, -2, -2]], "nearest_image_Å": 12.6}, "run_times": ["a rough start in PBEsol or PBEsol+U, an HSE06 relaxation, and the couplings in HSE06 and then in the three other methods, and in PBEsol on a mesh, in VASP (156 atoms): 12,548 s on 32 vCPUs (AMD EPYC)."]}